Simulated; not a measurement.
{"formula": "CaMg(CO3)2", "space_group": "R-3", "property": "the electronic and static permittivities, Born charges and optical vibrations at Γ", "method": {"name": "the dielectric response, starting from the crystal as relaxed in PBE0", "program": "our DFT code", "run_in": "PBE0", "as_run": ["Our DFT code calculated the response to a field and the vibrations at Γ by perturbation theory in PBE0, for the relaxed crystal. The force constants come from a coarser k-mesh than usual, and are corrected by the change that r²SCAN shows between the two."], "by_quantity": ["birefringence: PBE0, of the electrons alone, at long wavelengths; in size", "refractive index: PBE0, of the electrons alone, at long wavelengths"], "in_general": "Perturbation theory gives the electronic permittivity and, except in most magnets, the Born charges. Where it can't take the ground state's functional, another stands in. Harmonic vibrations give the ions' part. Against measurements, r²SCAN's electronic permittivity was typically 5% off (HSE06's 2%), at worst 31% high or 66% low, and the top frequency 3%. Across 120 crystals, r²SCAN's static permittivity was typically 4% off below 20, and 21% above. Our DFT code gives the electrons' response and force constants. A repeat uses VASP. Our own scripts take slopes where runs give only forces or Berry phases, impose symmetry and sum rules, find the modes, and apply Gonze and Lee's formulas."}, "notes": ["Our DFT code calculated the response to a field and the vibrations at Γ by perturbation theory in PBE0, for the relaxed crystal. The force constants come from a coarser k-mesh than usual, and are corrected by the change that r²SCAN shows between the two."], "values": {"electronic_permittivity": 2.57, "static_permittivity": 7.4, "refractive_index": 1.603, "birefringence": 0.162, "lowest_optical_vibration_at_Γ_in_cm⁻¹": 159, "highest_vibration_at_Γ_without_the_longitudinal_shift_in_cm⁻¹": 1492, "highest_vibration_at_Γ_with_the_longitudinal_shift_in_cm⁻¹": 1628}, "structure": {"cell": {"a": 4.808, "c": 16.078}, "sites": [["Ca", "3a", 0, 0, 0], ["Mg", "3b", 0, 0, 0.5], ["C", "6c", 0, 0, 0.2426], ["O", "18f", 0.034, 0.2813, 0.2437]], "relaxed_in": "PBE0", "starting_structure": "a measured one from the Crystallography Open Database"}, "notes_on_the_results": {"notes": ["Electronic permittivity ε∞, with the ions held: 2.74 in the plane of a and b and 2.23 along c, with a mean of 2.57. Well below the gap and above the vibrations, the mean gives a refractive index of 1.603, and the birefringence is 0.162, with the lower index for a field along c.", "Born charges in e, as means over directions: Ca +2.43, Mg +2.27, C +2.26 (principal values +0.46, +3.15 and +3.15), O −1.53 (principal values −2.48, −1.28 and −0.84).", "Static permittivity, with the ions free and the cell held: 7.92 in the plane of a and b and 6.38 along c, with a mean of 7.41. Of the 4.84 that the ions add to the mean, 1.34 comes from the vibration at 159 cm⁻¹ (kinetic energy 58% O and 39% Ca), 1.32 from that at 340 cm⁻¹ (63% Mg and 31% O) and 0.88 from that at 160 cm⁻¹ (67% O and 28% Ca). The polar vibrations' mean frequency, weighted by what each adds and taken over inverse squares, is 210 cm⁻¹.", "Optical vibrations at Γ, without the longitudinal shift, run from 159 to 1492 cm⁻¹, and number 27. The lowest one's kinetic energy is 58% O and 39% Ca, and the highest one's 74% C and 26% O. With the field that a long polar wave brings, the highest frequency in any direction is 1628 cm⁻¹."]}, "run_times": {"this_calculation": ["Our DFT code, PBE0 DFPT Γ-point phonons with their ground state (10 atoms, 81 k-points): 13 min on 16 vCPUs (Intel Xeon).", "Our DFT code, r²SCAN DFPT Γ-point phonons with their ground state, 2 runs (10 atoms): 58 s (98 k-points) and 94 s (81 k-points) on 16 vCPUs (Intel Xeon).", "Our DFT code, PBE0 single point (10 atoms, 25 k-points): 7 s on 16 vCPUs (Intel Xeon).", "Our DFT code, PBE0 DFPT permittivity and Born charges with their ground state (10 atoms, 25 k-points): 73 s on 16 vCPUs (Intel Xeon).", "Together these used 4.6 vCPU-hours."]}}